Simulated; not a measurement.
{"formula": "Te", "space_group": "P3_121", "property": "point defect", "of": {"defect": "Sb on Te's site"}, "method": {"name": "DD-RSH-CAM supercell at one k-point, with the atoms relaxed from where r²SCAN+rVV10 left them after a search in PBEsol, and corrected for its size, with r²SCAN+rVV10's changes of energy in a larger supercell of 117 atoms", "program": "VASP 6.6.1, with our DFT code for the band gap and the permittivities, and pydefect 0.10.1 for the correction", "known_error": "Four deep acceptors' levels were 0.4 to 1.2 eV deeper than measured; those tests had no larger supercell and no relaxation in the hybrid."}, "notes": ["Only the nearest neighbours are listed, so longer bonds may be left out.", "A shallow level's depth isn't the hybrid's own, since the model takes its mass and permittivity from the study in r²SCAN.", "The remaining notes are on the crystal's structure and ground state.", "The ground state's two gaps alone don't show whether spin–orbit coupling has inverted the bands.", "With spin–orbit coupling a gap in r²SCAN+rVV10 is usually too narrow, unless the bands are inverted, so it needn't be nearer the real one than the gap without."], "caution": "The crystal's structure or ground state is in some doubt; see the notes after the results.", "values": {"host_band_gap_eV": 0.45, "stable_charges": [0, -1], "transition_levels": [{"charges": "0/-1", "above_valence_band_eV": 0.0, "below_conduction_band_eV": 0.45, "kind": "shallow acceptor"}]}, "structure": {"cell": {"a": 4.466, "c": 5.949}, "sites": [["Te", "3a", 0.2649, 0, "1/3"]], "relaxed_in": "r²SCAN+rVV10", "starting_structure": "a measured one from the Crystallography Open Database"}, "ground_state": {"method": "r²SCAN+rVV10", "program": "our DFT code", "energy_above_hull_meV_per_atom": 0, "magnetic_order": "none"}, "notes_on_the_results": {"notes": ["Charges from +1 to −1 were calculated, in a supercell of 54 atoms whose images lie 13.4 Å apart. There, at one mean-value k-point, away from Γ, VASP relaxed nine defect structures with PBEsol, and then, with r²SCAN+rVV10, the best at each charge that the defect held. A relaxation stops, often at its first step in the second functional, once it is predicted to gain under 4 meV more in the first or 8 meV in the second, and that gain is counted. One that runs out of steps may have up to 50 meV left. The size correction (after Kumagai and Oba) uses a static permittivity of 38 to 54 by axis. Across a direct gap of only 0.34 eV that permittivity may be too large, and so the correction too small.", "VASP then relaxed the perfect cell and two of the defect's structures in DD-RSH-CAM, on the same lattice but without dispersion forces. The perfect cell's atoms moved by up to 0.01 Å, which gained 0.04 eV, and the defect's structures were given the same moves beforehand. The valence-band top is the perfect cell's highest level, moved by r²SCAN's step from its k-point to the true top. The gap of 0.45 eV is DD-RSH-CAM's by our DFT code on r²SCAN's structure, plus the 0.04 eV by which relaxing widened it at the cell's k-point. These values leave out spin–orbit coupling, which narrows the ground state's gap by 0.18 eV. DD-RSH-CAM's share of exact exchange falls from 100% at short range to 3% at long range, which is the inverse of the crystal's electronic permittivity, and is half way between at 0.4 Å.", "With r²SCAN+rVV10, VASP also relaxed the states that are stable or nearly so in a larger supercell, of 117 atoms whose images lie 17.2 Å apart, and corrected them likewise. That changed their energies by +0.05 eV at −1. DD-RSH-CAM wasn't run in that cell, and its energies at those charges are given the same changes.", "As the Fermi level rises through the gap, the defect's charge goes from 0 to −1. (0/−1) is shallow: no deeper state of its hole was found, and a hydrogen-like model with a calculated band mass of 0.28 free-electron masses binds it by under 0.01 eV. No positive state was found to be stable in the gap.", "Counting from the valence-band top, the study from r²SCAN+rVV10's energies, in HSE06's gap of 0.6 eV, has (0/−1) shallow, under 0.01 eV from the valence-band top by a hydrogen-like model.", "At a charge of −1, it has 6 Te at 2.82 to 3.43 Å, where Te had 4 Te at 2.84 to 3.51 Å.", "The defect's own relaxation in DD-RSH-CAM gained 0.01 eV at 0 and 0.01 eV at −1.", "The remaining notes are on the crystal's structure and ground state.", "Learned potentials relaxed some other structures of this formula and put them higher, and DFT didn't calculate them, so one may still be lower.", "In r²SCAN+rVV10, a gap as narrow as this crystal's is often half the real one, or less."]}, "run_times": {"this_property": ["Our DFT code, r²SCAN DFPT permittivity and Born charges with their ground state (3 atoms, 525 k-points, 972-point k-mesh for the density and further k-points of its own for the field's response): 2.1 min on 4 vCPUs (Intel Xeon 6975P-C).", "Our DFT code, RPA@r²SCAN dielectric matrix at one q-point with its ground state (3 atoms, 9 k-points, 922 empty bands, 150 eV screening cutoff): 13 s on 16 vCPUs (AMD EPYC).", "Our DFT code, DD-RSH-CAM single point (3 atoms, 144 k-points): 19 s on 16 vCPUs (AMD EPYC).", "Our DFT code, DD-RSH-CAM's screened stand-in single point with band energies (3 atoms, 144 k-points, bands at 3 k-points): 31 s on 16 vCPUs (AMD EPYC).", "Our DFT code, r²SCAN single point, 2 runs (3 atoms): 4 s (100 k-points) and 4 s (525 k-points) on 4 vCPUs.", "Our DFT code, r²SCAN single point with band energies, 5 runs (3 atoms): from 6 s (288 k-points, bands at 14 k-points) to 12 s (288 k-points, bands at 132 k-points) on 4 vCPUs, summing to 43 s.", "Our DFT code, HSE06 single point with band energies (3 atoms, 144 k-points, bands at 3 k-points): 27 s on 16 vCPUs (AMD EPYC).", "Our DFT code, r²SCAN DFPT Γ-point phonons, permittivity and Born charges with their ground state (3 atoms, 525 k-points, 972-point k-mesh for the density and further k-points of its own for the field's response): 2.9 min on 4 vCPUs (Intel Xeon Platinum 8259CL).", "pydefect, finite-size charge corrections, 10 runs: 2 to 3 s each on 4 vCPUs (AMD EPYC), summing to 21 s.", "Its runs, timed or not, include those on the perfect crystal, and the semilocal search for the defect's structures."]}}